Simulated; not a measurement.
{"formula": "CeIr2", "space_group": "Fd-3m", "property": "magnetic ground state among collinear orders", "method": {"name": "r²SCAN", "program": "dft", "known_error": "On compounds of Ce, Yb and the actinides in our tests, it told rightly whether a magnet has a net moment or is an antiferromagnet in 29 of 41, and gave moments to 30 of 43 that have no magnetic order."}, "notes": ["The moments are spins alone, and a site's is that within a sphere whose radius is about 0.4 of its atom's shortest bond.", "The polarisation is averaged over about 0.1 eV.", "r²SCAN leaves the 4f electron of trivalent Ce at the Fermi level, which can make an insulator a metal. A partly filled 4f shell has several states in r²SCAN, and a calculation can end in one that is up to 0.1 eV per atom above the lowest.", "The moment on Ce is the spin alone, without the orbital moment, which opposes the spin and is usually larger."], "caution": "Some of these results are doubtful; see the notes after them.", "structure": {"origin_choice": 2, "cell": {"a": 7.584}, "sites": [["Ce", "8a", 0.125, 0.125, 0.125], ["Ir", "16d", 0.5, 0.5, 0.5]], "relaxed_in": "r²SCAN", "starting_structure": "a calculated one from the Materials Project"}, "values": {"magnetic_order": "ferromagnetic", "kind_of_order_is_decided_in_this_method": false, "net_moment_μB_per_formula_unit": 0.4, "magnetisation_T": 0.085, "site_moments_μB": {"Ce": 0.36, "Ir": -0.03}, "spin_polarisation_at_fermi_level_percent": 4, "list_of_orders": [{"order": "parallel spins with another filling of the orbitals", "energy_meV_per_magnetic_atom": -16.7}, {"order": "no moments", "energy_meV_per_magnetic_atom": -12.5}, {"order": "parallel spins", "energy_meV_per_magnetic_atom": 0}, {"order": "spins opposed in 1/4 of the Ce–Ce pairs at 3.28 Å (0.6 μB on Ce)", "energy_meV_per_magnetic_atom": 8.2}]}, "ground_state": {"method": "r²SCAN", "program": "dft", "energy_above_hull_meV_per_atom": 0}, "notes_on_the_results": {"notes": ["By their coarse meshes of k-points, the list's energies can be several meV off.", "The magnetic order is undecided, since the lowest states are too close to rank with confidence. One of them has no moments, and the values are for another. DFT often gives a metal weak moments that the real one lacks, so this one's may not be real.", "This is the lowest state found from seven collinear starts. The list's distances and energies, per Ce, are from rougher runs with fewer k-points, on the structure relaxed from parallel spins. With the two compared states relaxed and with the full k-points, the best other state lies 3.5 meV per Ce higher.", "Its bands and formation energy have no values with spin–orbit coupling, since the further runs for that didn't find the crystal's magnetic state again.", "The sizes of their spin moments in μB with the coupling, and in brackets without it, are: Ce 0.00 (0.70), net 0.00 (0.74) per formula unit."]}}